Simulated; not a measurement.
{"formula": "HgTeI", "space_group": "C2/m", "property": "electric field gradients and quadrupole couplings", "method": {"name": "r²SCAN+rVV10", "program": "dft", "known_error": "These runs use's own PAW data, which differ from the ground state's."}, "notes": ["The gradients are for atoms at rest. Vzz is the tensor's principal value of largest size. A coupling is the size of eQVzz/h, for the isotope's tabulated quadrupole moment Q (Stone, IAEA, INDC(NDS)-0833, 2021).", "Spin–orbit coupling is left out, which can move the gradients at and beside Hg, Te and I. In our tests it moved some heavy elements' by next to nothing, and Bi's in Bi₂Se₃ by over half.", "We haven't compared a gradient at Hg with measurement, so the known error doesn't cover it."], "caution": "The crystal's structure or ground state is in some doubt; see the notes after the results.", "structure": {"cell": {"a": 12.761, "b": 4.539, "c": 7.672, "beta": 96.84}, "sites": [["Hg", "4i", 0.0763, 0, 0.283], ["Te", "4i", 0.3959, 0, 0.9192], ["I", "4i", 0.1496, 0, 0.6473]], "relaxed_in": "r²SCAN+rVV10", "starting_structure": "a calculated one from the Alexandria database"}, "values": {"sites": {"Hg": {"Vzz_1e21_V_per_m2": 24.3, "asymmetry": 0.4, "Vzz_axis": "at 84° to its shortest bond (to Te)", "isotope": "201Hg", "quadrupole_coupling_size_MHz": 227, "highest_NQR_line_MHz": 117}, "Te": {"Vzz_1e21_V_per_m2": 50.9, "asymmetry": 0.54}, "I": {"Vzz_1e21_V_per_m2": -43.2, "asymmetry": 0.58, "isotope": "127I", "quadrupole_coupling_size_MHz": 718, "highest_NQR_line_MHz": 204}}}, "ground_state": {"method": "r²SCAN+rVV10", "program": "dft", "energy_above_hull_meV_per_atom": 21, "magnetic_order": "none"}, "notes_on_the_results": {"notes": ["The remaining notes are on the crystal's structure and ground state.", "The crystal's relaxation began in space group P-1 with 6 atoms in the primitive cell, and ended within 0.03 Å of the higher symmetry of space group C2/m.", "At its size, the gap in r²SCAN+rVV10 is typically 20 to 40% too narrow, by our tests, and can be under half the real one."]}, "run_times": {"this_property": ["r²SCAN+rVV10 single point with electric field gradients (6 atoms, 192 k-points): 27 s on 4 vCPUs (Intel Xeon)."]}}